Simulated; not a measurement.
{"formula": "GdPd2Au3", "space_group": "Imm2", "property": "relaxed structure and formation energy", "method": {"name": "r²SCAN", "program": "dft", "known_error": "On alloys and other crystals with few anions or none in our tests, it missed measured formation enthalpies by 0.05 eV per atom and volumes by 1.5% on average. Its competing phases and elements may have used any of our builds. Put on one zero, their energies agreed within 0.13 meV per atom in nine of ten, but about one magnetic run in fifty ended in another state."}, "notes": ["A learned potential took the relaxation's first steps, and DFT finished it. No distortion of lower symmetry was looked for, except any that an order of spins or orbitals brings, so the crystal may be unstable against one.", "The values with spin–orbit coupling rest on a further run, with no atom moved and the spins started along c. All the others leave it out.", "The hull is built from a list of measured and predicted phases of these elements, in the same method. Most of those were relaxed by a learned potential and then loosely by DFT, which in a few left the potential's cell as it was.", "In our tests the cohesive energies of 22 transition metals missed by 0.4 eV per atom on average, and a compound carries its elements' errors in proportion.", "The states at the Fermi level are averaged over about 0.1 eV.", "A label such as Au1 counts that element's sites, in the structure's order.", "Our list of phases has no other structure of this formula, so none was compared.", "r²SCAN can choose the wrong magnetic order in a metal."], "caution": "Some of these results are doubtful; see the notes after them.", "structure": {"cell": {"a": 5.392, "b": 5.444, "c": 7.589}, "sites": [["Gd", "2a", 0, 0, 0], ["Pd", "4d", 0, 0.2493, 0.3714], ["Au", "2b", 0, 0.5, 0.7425], ["Au", "4c", 0.2495, 0, 0.6204]], "relaxed_in": "r²SCAN", "before_relaxation": {"source": "a guess, made by putting other elements into another crystal's structure, and relaxing or resizing it with learned potentials", "space_group": "Imm2", "cell": {"a": 5.403, "b": 5.452, "c": 7.598}, "sites": [["Gd", "2a", 0, 0, 0], ["Pd", "4d", 0, 0.2495, 0.3711], ["Au", "2b", 0, 0.5, 0.7384], ["Au", "4c", 0.2495, 0, 0.6199]]}}, "values": {"formation_energy_eV_per_atom": -0.626, "energy_above_hull_meV_per_atom": 0, "cohesive_energy_eV_per_atom": 4.37, "band_gap_eV": 0.0, "states_at_fermi_level_per_eV_per_atom": 0.21, "unenhanced_sommerfeld_coefficient_mJ_per_K2_per_mol_of_atoms": 0.5, "density_g_per_cm3": 14.33, "volume_Å3_per_atom": 18.56, "magnetic_order": "ferromagnetic", "kind_of_order_is_decided_in_this_method": false, "net_moment_μB_per_formula_unit": 7.05, "formation_energy_with_spin_orbit_eV_per_atom": -0.629, "band_gap_with_spin_orbit_eV": 0.0, "states_at_fermi_level_with_spin_orbit_per_eV_per_atom": 0.22, "dimensions_of_bonding": 3, "is_polar": true, "nearest_neighbours_Å": {"Pd–Au": 2.69, "Gd–Pd": 3.13}, "neighbours": {"Gd": "6 Pd (2 at 3.13 and 4 at 3.18 Å) and 10 Au at 3.17 to 3.35 Å", "Pd": "7 Au (4 at 2.69 to 2.70 and 3 at 3.13 to 3.17 Å), 2 Pd at 2.71 and 2.73 Å and 3 Gd (1 at 3.13 and 2 at 3.18 Å) [icosahedron]", "Au1": "6 Pd (2 at 3.13 and 4 at 3.17 Å), 6 Au at 3.17 Å and 4 Gd (2 at 3.26 and 2 at 3.35 Å)", "Au2": "4 Pd (2 at 2.69 and 2 at 2.70 Å), 5 Au (1 at 2.69, 1 at 2.70 and 3 at 3.17 Å) and 3 Gd (2 at 3.17 and 1 at 3.18 Å) [icosahedron]"}, "lowest_mixture_of_other_formulas": [{"formula": "Gd2Pd3Au4", "space_group": "Fmmm", "share_of_atoms": 0.667, "formation_energy_eV_per_atom": -0.737, "structure_is_by_analogy": true}, {"formula": "PdAu3", "space_group": "P4/mmm", "share_of_atoms": 0.222, "formation_energy_eV_per_atom": -0.094, "structure_is_by_analogy": true}, {"formula": "GdPd3Au2", "space_group": "Cmmm", "share_of_atoms": 0.111, "formation_energy_eV_per_atom": -0.615, "structure_is_by_analogy": true}], "energy_above_that_mixture_meV_per_atom": -45}, "notes_on_the_results": {"notes": ["The formation energy is relative to ferromagnetic hcp Gd, fcc Pd (ferromagnetic in r²SCAN, unlike the real metal; the moments lower that metal by about 10 meV per Pd atom) and fcc Au.", "The relaxed crystal is itself among the listed phases, one built by analogy with a form of CePt₂Au₃.", "The magnetic order is undecided, since the lowest states are too close to rank with confidence.", "Its electrons could fill whole bands, but these overlap the next by at least 1.15 eV."]}, "run_times": {"relaxation_and_ground_state": ["The learned potential PET-OMat, first guess at the structure, which DFT may not use (6 atoms): 8 s on 4 vCPUs (Intel Xeon).", "r²SCAN single point, 4 runs (6 atoms, spin-polarised): from 13 s (72 k-points) to 70 s (9×9×9 k-mesh) on 4 vCPUs (Intel Xeon), summing to 2.9 min.", "r²SCAN single point, 6 runs (spin-polarised): from 9 s (12 atoms, 192 k-points, light settings) to 90 s (12 atoms, 500 k-points) on 16 vCPUs, summing to 4.3 min.", "r²SCAN relaxation (6 atoms, 7×7×7 k-mesh, spin-polarised, 4 steps): 29 s on 16 vCPUs (Intel Xeon).", "r²SCAN single point with band energies (6 atoms, 10×10×10 k-mesh, bands at 280 k-points, spin-polarised): 44 s on 16 vCPUs (Intel Xeon).", "r²SCAN single point with density of states (6 atoms, 6×6×6 k-mesh, 12×12×12 k-mesh for the density of states, spin-polarised): 10 s on 16 vCPUs (AMD EPYC).", "r²SCAN+SOC single point with density of states (6 atoms, 6×6×6 k-mesh, 12×12×12 k-mesh for the density of states): 1.8 min on 16 vCPUs (Intel Xeon).", "Together these used 2.2 vCPU-hours."]}}